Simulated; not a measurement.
{"formula": "BaCaAsI", "space_group": "R3m", "property": "relaxed structure and formation energy", "method": {"name": "r²SCAN+rVV10", "program": "dft"}, "notes": ["A learned potential took the relaxation's first steps, and DFT finished it. No distortion of lower symmetry was looked for, except any that an order of spins or orbitals brings, so the crystal may be unstable against one.", "The values with spin–orbit coupling rest on a further run, with no atom moved. All the others leave it out.", "The hull is built from a list of measured and predicted phases of these elements, in the same method. Most of those were relaxed by a learned potential and then loosely by DFT, which in a few left the potential's cell as it was.", "The formation energy is relative to bcc Ba, fcc Ca, grey As and solid I₂.", "Our list of phases has no other structure of this formula, so none was compared.", "The gap in r²SCAN+rVV10 is typically 20 to 30% too narrow, by our tests."], "structure": {"cell": {"a": 4.575, "c": 23.561}, "sites": [["Ba", "3a", 0, 0, 0], ["Ca", "3a", 0, 0, 0.4667], ["As", "3a", 0, 0, 0.7425], ["I", "3a", 0, 0, 0.2261]], "relaxed_in": "r²SCAN+rVV10", "before_relaxation": {"source": "a calculated one from the Open Quantum Materials Database", "space_group": "R3m", "cell": {"a": 4.61, "c": 23.987}, "sites": [["Ba", "3a", 0, 0, 0], ["Ca", "3a", 0, 0, 0.4659], ["As", "3a", 0, 0, 0.7422], ["I", "3a", 0, 0, 0.2253]]}}, "values": {"formation_energy_eV_per_atom": -1.68, "energy_above_hull_meV_per_atom": 25, "cohesive_energy_eV_per_atom": 3.92, "band_gap_eV": 1.58, "gap_is_direct": false, "least_direct_gap_eV": 1.72, "density_g_per_cm3": 4.42, "volume_Å3_per_atom": 35.59, "magnetic_order": "none", "formation_energy_with_spin_orbit_eV_per_atom": -1.673, "band_gap_with_spin_orbit_eV": 1.5, "least_direct_gap_with_spin_orbit_eV": 1.69, "dimensions_of_bonding": 3, "is_polar": true, "nearest_neighbours_Å": {"Ca–As": 2.97, "Ba–As": 3.19, "Ca–I": 3.43}, "neighbours": {"Ba": "3 As at 3.19 Å and 3 I at 3.66 Å [BaAs₃I₃ octahedron, angles 77 to 95°]", "Ca": "3 As at 2.97 Å and 3 I at 3.43 Å [CaAs₃I₃ octahedron, angles 84 to 101°]", "As": "3 Ca at 2.97 Å and 3 Ba at 3.19 Å", "I": "3 Ca at 3.43 Å and 3 Ba at 3.66 Å"}, "lowest_mixture_of_other_formulas": [{"formula": "Ba2AsI", "space_group": "R-3m", "share_of_atoms": 0.5, "formation_energy_eV_per_atom": -1.756, "structure_is_by_analogy": true}, {"formula": "Ca2AsI", "space_group": "R-3m", "share_of_atoms": 0.5, "formation_energy_eV_per_atom": -1.653, "structure_is_from": "the Materials Project"}], "energy_above_that_mixture_meV_per_atom": 25}, "notes_on_the_results": {"notes": ["Through its 3 As and 3 I, Ba shares edges with 6 Ba and 6 Ca, and corners with 6 Ca. Through its 3 As and 3 I, Ca shares edges with 6 Ba and 6 Ca, and corners with 6 Ba.", "No moments survive from a start with parallel spins.", "The band gap is indirect, from Γ to the zone-boundary point k = (0, 0.5, 1). The least direct gap lies at the zone-boundary point k = (0, 0.5, 1). Here k is in the reciprocal axes of the conventional cell."], "on_the_method": {"known_error": "On compounds with a large volume per atom in our tests, it missed measured formation enthalpies by 0.06 eV per atom and volumes by 1.7% on average. Its competing phases and elements may have used any of our builds. Put on one zero, their energies agreed within 0.13 meV per atom in nine of ten, but about one magnetic run in fifty ended in another state."}}, "run_times": {"relaxation_and_ground_state": ["The learned potential PET-MAD, first guess at the structure, which DFT may not use (4 atoms): 13 s on 4 vCPUs (Intel Xeon).", "r²SCAN+rVV10 single point, 2 runs (4 atoms): 6 s (49 k-points) and 14 s (64 k-points, spin-polarised) on 4 vCPUs (Intel Xeon).", "r²SCAN+rVV10 relaxation, 2 runs (4 atoms): 14 s (64 k-points, 6 steps) and 16 s (256 k-points, 2 steps) on 4 vCPUs (Intel Xeon).", "r²SCAN+rVV10 single point with band energies, 2 runs (4 atoms, 64 k-points): 8 s (bands at 9 k-points) and 18 s (bands at 48 k-points) on 4 vCPUs (Intel Xeon).", "r²SCAN+rVV10+SOC single point with band energies (4 atoms, 49 k-points, bands at 9 k-points): 15 s on 4 vCPUs (Intel Xeon).", "Together these used 6.9 vCPU-minutes."]}}